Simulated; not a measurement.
{"formula": "ScV3O9", "space_group": "C2/c", "property": "Seebeck coefficient against doping and temperature", "of": {"carriers": "holes"}, "method": {"name": "Boltzmann equation at a constant relaxation time, on r²SCAN's bands with spin–orbit coupling", "program": "The DFT code and BoltzTraP2 26.3.1", "known_error": "In our only tests with gaps over 1 eV in r²SCAN, on three oxides and TiCoSb, whose gaps reach 2.2 eV, it fell short of all 14 measured coefficients, typically by a third. Our checks add no k-points between the lines that a note describes, so a value can occasionally be off by several times what they show, above all where many bands cross near an edge, as in a supercell."}, "notes": ["Each mass is that of one parabolic band with as many holes and the same conductivity or Seebeck coefficient.", "The values without an axis are for grains of all orientations side by side. In so low a symmetry the axes are the conductivity's principal ones, which are found anew at each doping and temperature.", "While one sign of carrier conducts, the coefficient depends on how the relaxation time changes with energy, and not on its length. The second set of values has scattering in proportion to the density of states, which in doped crystals missed measurements by more, nearly always falling short, and sometimes had the wrong sign.", "Doping only moves the Fermi level in the static crystal's bands, which is crude at 10²¹ per cm³. Phonon drag and polarons are left out, and whether the crystal can be so doped or so heated isn't calculated.", "The remaining notes are on the crystal's structure and ground state.", "In our tests on thirteen oxides of pentavalent V, the gap in r²SCAN was from 13% narrower than the measured one to 30% wider, and more often wider."], "caution": "Some of these results are doubtful; see the notes after them.", "structure": {"cell": {"a": 14.39, "b": 7.134, "c": 10.293, "beta": 125.99}, "sites": [["Sc", "4c", 0.25, 0.25, 0], ["V", "4e", 0, 0.4683, 0.25], ["V", "8f", 0.1172, 0.1023, 0.1774], ["O", "4a", 0, 0, 0], ["O", "8f", 0.0698, 0.3236, 0.1935], ["O", "8f", 0.0976, 0.3986, 0.9019], ["O", "8f", 0.1575, 0.0309, 0.8341], ["O", "8f", 0.2251, 0.1281, 0.1627]], "relaxed_in": "r²SCAN", "starting_structure": "a calculated one from the Alexandria database"}, "values": {"net_doping_per_cm3": [1e+18, 1e+19, 1e+20, 1e+21], "seebeck_coefficient_microvolt_per_K": {"300 K": [766, 568, 369, 169], "600 K": [818, 620, 421, 223], "900 K": [849, 651, 452, 254]}, "seebeck_coefficient_with_scattering_by_density_of_states_microvolt_per_K": {"300 K": [776, 578, 380, 186], "600 K": [821, 622, 424, 223], "900 K": [844, 645, 446, 246]}, "seebeck_coefficient_by_axis_microvolt_per_K": {"best conducting": {"300 K": [774, 576, 377, 175], "600 K": [819, 620, 422, 222], "900 K": [844, 646, 447, 248]}, "second": {"300 K": [746, 548, 349, 148], "600 K": [806, 608, 409, 213], "900 K": [848, 650, 451, 255]}, "third": {"300 K": [765, 566, 368, 172], "600 K": [833, 635, 437, 240], "900 K": [874, 676, 477, 280]}}, "conductivity_over_relaxation_time_1e18_per_ohm_m_s": {"300 K": [0.003, 0.03, 0.29, 2.7], "600 K": [0.0022, 0.022, 0.22, 2.1], "900 K": [0.0018, 0.018, 0.18, 1.8]}, "conductivity_over_relaxation_time_by_axis_1e18_per_ohm_m_s": {"best conducting": {"300 K": [0.0057, 0.057, 0.57, 5.3], "600 K": [0.0044, 0.044, 0.44, 4.2], "900 K": [0.0036, 0.036, 0.36, 3.4]}, "second": {"300 K": [0.0021, 0.021, 0.21, 1.8], "600 K": [0.0014, 0.014, 0.14, 1.2], "900 K": [0.0011, 0.011, 0.11, 1.0]}, "third": {"300 K": [0.0011, 0.011, 0.11, 0.98], "600 K": [0.00089, 0.0089, 0.088, 0.85], "900 K": [0.0008, 0.008, 0.08, 0.78]}}, "fermi_level_below_the_valence_band_top_eV": {"300 K": [-0.18, -0.12, -0.06, 0.0], "600 K": [-0.41, -0.29, -0.17, -0.04], "900 K": [-0.64, -0.47, -0.29, -0.1]}, "conductivity_mass_in_electron_masses": {"300 K": [9.5, 9.5, 9.6, 11], "600 K": [13, 13, 13, 13], "900 K": [15, 15, 15, 16]}, "seebeck_mass_in_electron_masses": {"300 K": [8.3, 8.3, 8.2, 7.3], "600 K": [6.2, 6.2, 6.1, 5.8], "900 K": [5.2, 5.2, 5.2, 5.0]}, "highest_power_factor_over_relaxation_time_1e10_W_per_m_K2_s": {"300 K": 7.8, "600 K": 10, "900 K": 11}, "doping_at_that_power_factor_per_cm3": {"300 K": 8e+20, "600 K": 1e+21, "900 K": 1e+21}, "seebeck_coefficient_at_that_power_factor_microvolt_per_K": {"300 K": 192, "600 K": 223, "900 K": 254}, "gap_of_these_bands_eV": 2.97}, "ground_state": {"method": "r²SCAN", "program": "dft", "energy_above_hull_meV_per_atom": 0, "magnetic_order": "none"}, "notes_on_the_results": {"notes": ["The holes are so heavy that they may hop rather than move in bands, which the calculation assumes.", "The bands have a gap of 2.97 eV, against a gap of 2.97 eV without spin–orbit coupling.", "Within 0.3 eV of their top, the valence bands have maxima at the zone-boundary point k = (1, 0, 0) (one valley), at a point near k = (0, 0.37, 0) (2 valleys), at a point near k = (0.12, 0.28, 0.27) (2 valleys, 0.16 eV lower) and at a point near k = (0.28, 0.58, −0.23) (2 valleys, 0.28 eV lower). Here k is in the reciprocal axes of the conventional cell. Valleys with a barrier of under 15 meV between them count as one. Where two bands cross, the interpolation can make the crossing look like a valley.", "The sums count the calculated bands' states within 1.2 eV of the band edges, with BoltzTraP2's limit on the Fermi function's argument (fd._FD_XMAX) set to 60. For the second set, our script finds the mean squared velocity at each energy in bins of 0.005 meV, on up to eight randomly shifted k-meshes.", "BoltzTraP2 interpolated the bands from 376 k-points that symmetry leaves distinct, and misses further points near the edges by about 2 meV. The crystal's lattice planes lie up to 8.3 Å apart, so each k-point near a band edge was put on a line of 16 across the zone, at right angles to those planes. As a check, the sums were repeated with lines of half as many, and with a Fourier series that is smoother from one line to the next, each time with other random shifts. That changes the given tables of Seebeck coefficients and conductivities by 4% or less, with a coefficient's size taken as at least 86 μV/K and at most 500.", "The highest power factor is sought among the dopings of 10¹⁷ to 10²¹ per cm³ that give the coefficient the carriers' own sign, and leave the Fermi level within 0.5 eV of the gap. At 600 and 900 K it is still rising at one of those limits."]}, "run_times": {"this_property": ["r²SCAN+SOC single point with band energies, 2 runs (26 atoms, 24 k-points): 33 s (bands at 35 k-points) and 66 s (bands at 89 k-points) on 16 vCPUs (AMD EPYC).", "r²SCAN+SOC single point with band energies, 2 runs (26 atoms, 24 k-points, bands at 147 k-points): 2.9 to 6.2 min each on 16 vCPUs (Intel Xeon).", "BoltzTraP2, band interpolation and Boltzmann transport, 3 runs (26 atoms, 26 bands): from 21 s (192 irreducible k-points) to 29 s (376 irreducible k-points) on 4 vCPUs (AMD EPYC), summing to 73 s.", "BoltzTraP2, band interpolation and search for valleys (26 atoms, 26 bands, 88 irreducible k-points): 3 s on 4 vCPUs (AMD EPYC).", "Together these used 3.0 vCPU-hours."]}}